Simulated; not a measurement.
{"formula": "Mg17Ga12", "space_group": "I-43m", "property": "electric field gradients and quadrupole couplings", "method": {"name": "r²SCAN", "program": "dft", "known_error": "In our tests on 74 crystals, 83 quadrupole couplings of various elements lay typically 10% from the measured ones, and within 25% four times in five, though small ones can be far off."}, "notes": ["The gradients are for atoms at rest. Vzz is the tensor's principal value of largest size. A coupling is the size of eQVzz/h, for the isotope's tabulated quadrupole moment Q (Stone, IAEA, INDC(NDS)-0833, 2021). A site's number counts its element's sites in the structure's order."], "caution": "Some of these results are doubtful; see the notes after them.", "structure": {"cell": {"a": 10.376}, "sites": [["Mg", "2a", 0, 0, 0], ["Mg", "8c", 0.1695, 0.1695, 0.1695], ["Mg", "24g", 0.1464, 0.1464, 0.4613], ["Ga", "24g", 0.0902, 0.0902, 0.7207]], "relaxed_in": "r²SCAN", "starting_structure": "a guess, made by putting other elements into another crystal's structure, and relaxing or resizing it with learned potentials"}, "values": {"sites": {"Mg1": {"Vzz_1e21_V_per_m2": 0.0}, "Mg2": {"Vzz_1e21_V_per_m2": 0.22, "asymmetry": 0.0, "isotope": "25Mg", "quadrupole_coupling_size_MHz": 1.04, "highest_NQR_line_MHz": 0.313}, "Mg3": {"Vzz_1e21_V_per_m2": 0.65, "asymmetry": 0.02, "isotope": "25Mg", "quadrupole_coupling_size_MHz": 3.12, "highest_NQR_line_MHz": 0.937}, "Ga": {"Vzz_1e21_V_per_m2": 2.02, "asymmetry": 0.51, "Vzz_axis": "along ⟨111⟩", "isotope": "69Ga", "quadrupole_coupling_size_MHz": 8.33, "highest_NQR_line_MHz": 4.34}}}, "ground_state": {"method": "r²SCAN", "program": "dft", "energy_above_hull_meV_per_atom": 52, "magnetic_order": "none"}, "notes_on_the_results": {"notes": ["By Löwdin's projections, Ga's p orbital along the axis of Vzz holds 0.83 electrons, and the two across it 1.10 each on average. These counts move charge from anions to cations, so they compare only between sites with like neighbours, and to about 0.03 electron. In our tests such counts followed large changes of a gradient, but not always those of about 10%.", "At Mg2 and Mg3, a coarser mesh of k-points may change the gradient by up to a quarter, or by 0.04 × 10²¹ V/m² where it is small."]}, "run_times": {"this_property": ["r²SCAN single point with electric field gradients (29 atoms, 6×6×6 k-mesh): 21 s on 16 vCPUs (Intel Xeon).", "r²SCAN single point with electric field gradients (29 atoms, 5×5×5 k-mesh): 56 s on 4 vCPUs (Intel Xeon).", "r²SCAN single point (29 atoms, 6×6×6 k-mesh): 43 s on 16 vCPUs (Intel Xeon).", "Together these used 21 vCPU-minutes."]}}